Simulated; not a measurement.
{"formula": "Zr2TiBi", "space_group": "P4/mmm", "property": "magnetocrystalline anisotropy and orbital moments", "method": {"name": "r²SCAN with spin–orbit coupling, in the projected form, by second variation, summed by tetrahedra", "program": "dft", "known_error": "On 20 ferromagnetic metals in our tests, given their measured structures and orders, it had the measured easy direction for 16 and the anisotropy constant within a factor of two for 10, but another order can reverse its sign. r²SCAN has no unique form for spins that can tilt. On 60 random magnets with small cells, in the DFT code but with smearing, older PAW data and coarser k-meshes, the spin–orbit part in its multicollinear form, which we trust less, differed from the projected form's by a median of 21%, and had the other sign for 6. In the projected form, second variation came within 10% of self-consistent runs for 56 of the 58 of those that had both."}, "notes": ["In the calculated order, spins are opposed in all of the Ti–Ti pairs at 3.76 Å and in none at 5.32 Å. The real crystal's pattern can be another.", "The anisotropy is for 0 K, and includes the dipolar energy. We haven't tested the orbital moments against measurements.", "The remaining notes are on the crystal's structure and ground state.", "r²SCAN can give a metal moments that are too large, or that the real one lacks, and can choose the wrong order."], "caution": "Some of these results are doubtful; see the notes after them.", "structure": {"cell": {"a": 3.764, "c": 6.287}, "sites": [["Zr", "2g", 0, 0, 0.247], ["Ti", "1c", 0.5, 0.5, 0], ["Bi", "1d", 0.5, 0.5, 0.5]], "relaxed_in": "r²SCAN", "starting_structure": "a calculated one from the Alexandria database"}, "values": {"anisotropy_constant_MJ_per_m3": 0.084, "anisotropy_energy_meV_per_magnetic_atom": 0.047, "easy_axis": "c", "direction_is_clear_of_the_k_point_error": true, "orbital_moments_μB": {"spins along c": {"Ti": -0.046}, "spins along a": {"Ti": -0.011}}}, "ground_state": {"method": "r²SCAN", "program": "dft", "energy_above_hull_meV_per_atom": 62, "magnetic_order": "antiferromagnetic"}, "notes_on_the_results": {"notes": ["Spin–orbit coupling is added to the collinear state by second variation. In r²SCAN the spin moments within atomic spheres are Ti ±1.56 μB.", "The easy axis is c. Spins at right angles to it, along a, cost 0.047 meV per magnetic atom more, so K = 0.084 MJ/m³, to within about 0.012 from the k-points and how they are summed.", "In meV per magnetic atom, the energy along a less that along c is made of +0.0283 from spin–orbit coupling in second variation with smearing, +0.0107 from removing the smearing and +0.0078 from the dipolar fields between the atoms (without a sample's shape). Half the change in each element's spin–orbit energy is Zr +0.4359, Ti +0.0212, Bi −0.4091. That splits what two elements cause together equally between them, and would add up to the first part if second order were exact.", "Orbital moments are means over a site's atoms, projected on orthogonalised (Löwdin) atomic orbitals, in second variation, and positive where parallel to the atom's spin.", "The elements' parts nearly cancel, so second variation may be far off a self-consistent result.", "The dipolar part is summed over the spin density of the run without spin–orbit coupling. It leaves out each atom's field on itself, taking an atom to be all the points that lie nearest to it. With touching spheres as the atoms, it would be +0.0076 meV per magnetic atom, in place of +0.0078.", "In its projected form, r²SCAN sees the spin density only along the direction that is being tested, so a tilt of the spins away from that direction has no exchange field.", "By the DFT code's own check, second variation's spin–orbit part may be off even in sign, through terms of higher order in the coupling or too coarse a k-mesh.", "The finest k-mesh has 1,944 points. The directions' energies are summed on it by tetrahedra, which have no smearing but converge more slowly with the k-mesh. The density, the spin and orbital moments and the elements' shares have a Gaussian smearing of 0.1 eV. The PAW data and the cutoff, of 396 eV, are the defaults of the DFT code."]}, "run_times": {"this_property": ["r²SCAN single point (8 atoms, 243 k-points, spin-polarised): 41 s on 4 vCPUs (Intel Xeon).", "NumPy and SciPy, dipolar sum over the spin density: 8 s on 4 vCPUs (Intel Xeon).", "r²SCAN single point with force-theorem magnetic anisotropy, continued from the converged state (8 atoms, 243 k-points, 1,944-point k-mesh for the non-self-consistent bands, spin-polarised): 6.2 min on 4 vCPUs (Intel Xeon).", "Together these used 28 vCPU-minutes."]}}